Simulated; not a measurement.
{"formula": "Sr2RhAs", "space_group": "Amm2", "property": "orbital make-up of the electronic states", "method": {"name": "r²SCAN+rVV10, with Löwdin's projections of the states", "program": "our DFT code", "known_error": "In our tests on 61 crystals, our DFT code and VASP agreed within 0.05 eV on a centre and 1 point on a share nine times in ten, but another choice of orbitals often changes a share by 10 to 60% of itself, and typically moves a centre by 0.1 eV, or by 0.3 for an early metal's d and 0.7 for a metal's p."}, "notes": ["Our DFT code projects the states on free atoms' orbitals, made orthogonal by Löwdin's method, and our own script averages over energy, so counts and shares are approximate.", "A shell's centre is the mean energy of the middle 80% of its filled states, over all its element's atoms, and its marks are the means around their 10% and 90% points. Its count includes its share of the bonds, so a formally empty shell has one too.", "Energies are from the Fermi level, and states are counted down to −12 eV, or −17 for As 4s and As 4p. A shell may have gaps between its marks, so its centre is a mean and needn't be a level. Weight in a distant band can pull a mark far out, and the centre too.", "Densities of states are of both spins, and are converged to about 5%, except beside narrow peaks and in dips. Those at the Fermi level are averaged over about 0.1 eV, so beside a steep edge they take in its tail.", "The rest of the states lies in shells that aren't named, such as most elements' outer s, or in no orbital, as between the atoms. Most metals' empty p shells aren't projected on, so their neighbours' counts and shares take in part of that weight.", "The empty d shell of Sr is projected on for the shares, and not for the counts.", "The d shell of Sr is wide enough to take in part of the neighbours' states, so its weight at the Fermi level can be too high."], "values": {"filled_shells": {"Rh 4d": {"electrons_per_atom": 8.9, "centre_eV": -1.92, "lower_mark_eV": -3.6, "upper_mark_eV": -0.9}, "As 4s": {"electrons_per_atom": 1.7, "centre_eV": -11.05, "lower_mark_eV": -11.3, "upper_mark_eV": -8.8}, "As 4p": {"electrons_per_atom": 4.4, "centre_eV": -3.05, "lower_mark_eV": -4.4, "upper_mark_eV": -0.8}}, "states_at_the_fermi_level_per_eV_per_atom": 0.32, "mean_states_per_eV_per_atom_in_ranges_from_the_fermi_level": {"−1.5 to 0 eV": 0.76, "−0.3 to 0 eV": 0.33, "0 to 0.3 eV": 0.37, "0 to 1.5 eV": 0.58}, "shares_at_the_fermi_level_percent": {"Rh 4d": 32, "Sr 4d": 29, "As 4p": 22, "the rest": 17}, "states_at_the_fermi_level_per_eV_per_atom_of_its_element": {"Sr 4d": 0.19, "Rh 4d": 0.41, "As 4s": 0.002, "As 4p": 0.29}}, "structure": {"cell": {"a": 4.561, "b": 4.62, "c": 10.203}, "sites": [["Sr", "2a", 0, 0, 0], ["Sr", "2b", 0.5, 0, 0.2903], ["Rh", "2a", 0, 0, 0.691], ["As", "2b", 0.5, 0, 0.5976]], "relaxed_in": "r²SCAN+rVV10", "starting_structure": "a calculated one from the Alexandria database"}, "ground_state": {"method": "r²SCAN+rVV10", "program": "our DFT code", "energy_above_hull_meV_per_atom": 132, "magnetic_order": "none"}, "notes_on_the_results": {"notes": ["Within 1.5 eV of the Fermi level the density of states, per eV and atom and averaged over about 0.1 eV, is highest (1.90) at −1.40 eV. It stays above half of that from −2.18 to −1.18 eV, which reaches beyond those 1.5 eV. Within 1.5 eV of the Fermi level it is lowest (0.29) at −0.05 eV."]}, "run_times": {"this_property": ["Our DFT code, r²SCAN+rVV10 single point with density of states, 2 runs (4 atoms, 648 k-points, 3,840-point k-mesh for the density of states): 30 to 38 s each on 16 vCPUs.", "Of these, the runs added for the analysis of the shells (methods run: r²SCAN+rVV10) used 10 vCPU-minutes.", "Of these, the runs added for the analysis of the Fermi level (methods run: r²SCAN+rVV10) used 8.0 vCPU-minutes.", "A calculation may also rest on runs that weren't added for it."]}}